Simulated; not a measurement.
{"formula": "Ti0.75Hf0.25Si2", "space_group": "Cmcm", "property": "random alloy", "of": {"alloy": "Ti1-xHfxSi2", "x": 0.25}, "method": {"name": "r²SCAN on a special quasirandom cell of 60 atoms, at 0 K and without the entropy of mixing", "program": "The DFT code, and icet 4.0 for the arrangement", "known_error": "We have no test on such alloys, and in our tests on eight alloys of two metals, the mixing energy missed the measured or fitted one by 17 meV per atom on average, and by 48 in Cu–Au."}, "notes": ["Neither end member was found to have moments, and the cell was calculated without spin.", "The distances are means over each shared site's 10 nearest atoms.", "The formation energy is relative to hcp Hf, ω-Ti (lower in r²SCAN than its usual form) and diamond Si."], "structure": {"cell": {"a": 3.563, "b": 13.82, "c": 3.587}, "sites": [[{"Ti": 0.75, "Hf": 0.25}, "4c", 0, 0.1041, 0.25], ["Si", "4c", 0, 0.4431, 0.25], ["Si", "4c", 0, 0.7501, 0.25]], "relaxed_in": "r²SCAN", "starting_structure": "one between the relaxed TiSi2 and HfSi2, both begun in the structure of TiSi2, which is a calculated one from the Materials Project"}, "values": {"mixing_energy_meV_per_atom": 14.1, "interaction_parameter_eV_per_shared_site": 0.226, "formation_energy_eV_per_atom": -0.537, "density_g_per_cm3": 5.14, "volume_Å3_per_atom": 14.72, "volume_above_vegards_law_percent": 0.5, "mean_nearest_neighbour_distances_Å": {"Ti–Si": 2.68, "Hf–Si": 2.73}}, "ground_state": {"method": "r²SCAN", "program": "dft", "energy_above_hull_meV_per_atom": 16}, "notes_on_the_results": {"notes": ["The mixing energy takes the end members on the cell's own k-points, and would be 14.0 meV per atom with them on their usual meshes. In our tests on small cells of metals, the k-points left errors of up to 4 meV per atom in the mixing energy.", "The structure is the supercell's average, in TiSi2's symmetry, and the atoms lie up to 0.11 Å from its sites. A learned potential took the relaxation's first steps, and DFT finished it.", "The TiSi₂ on the hull lies 23 meV per atom below its usual form, which is in space group Fddd (COD 1532210)."]}, "run_times": {"this_property": ["r²SCAN single point, 5 runs (6 atoms): from 7 s (384 k-points, light settings) to 11 s (384 k-points, spin-polarised, light settings) on 4 vCPUs (Intel Xeon), summing to 44 s.", "r²SCAN single point (6 atoms, 1,200 k-points): 9 s on 16 vCPUs (AMD EPYC).", "r²SCAN relaxation (6 atoms, 540 k-points, 6 steps): 12 s on 4 vCPUs (Intel Xeon 6975P-C).", "r²SCAN single point with band energies (6 atoms, 540 k-points, bands at 400 k-points): 5 s on 16 vCPUs (AMD EPYC).", "The learned potential PET-MAD, first guess at the structure, which DFT may not use (6 atoms): 15 s on 4 vCPUs (Intel Xeon).", "r²SCAN single point, 5 runs (6 atoms): from 7 s (320 k-points, light settings) to 14 s (896 k-points) on 4 vCPUs (AMD EPYC), summing to 52 s.", "r²SCAN single point, 2 runs: 17 s (6 atoms, 1,200 k-points) and 2.2 min (60 atoms, 120 k-points) on 16 vCPUs (AMD EPYC).", "r²SCAN relaxation (6 atoms, 384 k-points, 5 steps): 13 s on 4 vCPUs (AMD EPYC).", "r²SCAN relaxation, 2 runs (4 steps): 10 s (6 atoms, 896 k-points) and 2.5 min (60 atoms, 4×4×4 k-mesh) on 16 vCPUs (AMD EPYC).", "r²SCAN single point with band energies (6 atoms, 448 k-points, bands at 369 k-points): 9 s on 16 vCPUs (AMD EPYC).", "The learned potential PET-MAD, relaxations of the shaken end members, with the choice of their supercell (60 atoms): 29 s on 4 vCPUs (AMD EPYC).", "icet and the learned potential PET-MAD, search for a special quasirandom structure, and its relaxation to start DFT from (60 atoms): 37 s on 4 vCPUs (AMD EPYC).", "Together these used 1.7 vCPU-hours.", "Its runs, timed or not, include those on its pure end members."]}}